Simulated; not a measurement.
{"formula": "Na2ZnPo2", "space_group": "Ibam", "property": "orbital make-up of the electronic states", "method": {"name": "r²SCAN+rVV10, with Löwdin's projections of the states", "program": "our DFT code", "known_error": "In our tests on 61 crystals, our DFT code and VASP agreed within 0.05 eV on a centre and 1 point on a share nine times in ten, but another choice of orbitals often changes a share by 10 to 60% of itself, and typically moves a centre by 0.1 eV, or by 0.3 for an early metal's d and 0.7 for a metal's p."}, "notes": ["Our DFT code projects the states on free atoms' orbitals, made orthogonal by Löwdin's method, and our own script averages over energy, so counts and shares are approximate.", "A shell's centre is the mean energy of the middle 80% of its filled states, over all its element's atoms, and its marks are the means around their 10% and 90% points. Its count includes its share of the bonds, so a formally empty shell has one too.", "In our tests against measurement (in arXiv:1505.05245 and arXiv:2007.11150), r²SCAN put the d states of Zn and Cd 1.6 to 3.2 eV too high.", "Energies are from the valence-band top, and states are counted down to −17 eV. A shell may have gaps between its marks, so its centre is a mean and needn't be a level. Weight in a distant band can pull a mark far out, and the centre too.", "The shares of the highest filled and the lowest empty state are means over any states that are degenerate with them. Those within 0.3 eV can differ, since a flatter band nearby can outweigh that state.", "These states are calculated without spin–orbit coupling, which would split Po 6p.", "The remaining notes are on the crystal's structure and ground state.", "Nearly all the compounds of Po from which the hull is built are copies of like elements' compounds, so a missing competing phase is likelier than usual.", "Without spin–orbit coupling, the gap in r²SCAN+rVV10 of a compound of Pb, Bi or Po can be far wider than the real one, as it is in PbTe and Bi₂Te₃.", "With spin–orbit coupling a gap in r²SCAN+rVV10 is usually too narrow, so it needn't be nearer the real one than the gap without."], "caution": "Some of these results are doubtful; see the notes after them.", "values": {"filled_shells": {"Zn 3d": {"electrons_per_atom": 10.0, "centre_eV": -6.93, "lower_mark_eV": -7.0, "upper_mark_eV": -6.9}, "Po 6p": {"electrons_per_atom": 5.1, "centre_eV": -1.58, "lower_mark_eV": -3.8, "upper_mark_eV": -0.4}}, "shares_within_0.3_eV_of_the_valence_band_top_percent": {"Po 6p": 96, "Zn 3d": 1, "the rest": 2}, "shares_within_0.3_eV_of_the_conduction_band_bottom_percent": {"Po 6p": 29, "the rest": 71}, "shares_of_the_highest_filled_state_percent": {"Po 6p": 97, "Zn 3d": 2, "the rest": 1}, "shares_of_the_lowest_empty_state_percent": {"Po 6p": 10, "the rest": 90}}, "structure": {"cell": {"a": 6.992, "b": 12.949, "c": 6.672}, "sites": [["Na", "8j", 0.1789, 0.3718, 0], ["Zn", "4a", 0, 0, 0.25], ["Po", "8j", 0.2165, 0.1239, 0]], "relaxed_in": "r²SCAN+rVV10", "starting_structure": "a calculated one, made by putting other elements into a structure from the Materials Project or the Crystallography Open Database, with its cell estimated from like compounds, by learned potentials and a fit to DFT's volumes"}, "ground_state": {"method": "r²SCAN+rVV10", "program": "our DFT code", "energy_above_hull_meV_per_atom": 0, "magnetic_order": "none"}, "notes_on_the_results": {"notes": ["The rest of the states lies in shells that aren't named, such as most elements' outer s, or in no orbital, as between the atoms. At the conduction-band bottom it is so large that the named shells are a poor description. Most metals' empty p shells aren't projected on, so their neighbours' counts and shares take in part of that weight."]}, "run_times": {"this_property": ["Our DFT code, r²SCAN+rVV10 single point with density of states (10 atoms, 5×5×5 k-mesh, 10×10×10 k-mesh for the density of states): 19 s on 16 vCPUs (AMD EPYC)."]}}